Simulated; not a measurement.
{"formula": "La6IrSn2", "space_group": "P-62m", "property": "electric field gradients and quadrupole couplings", "method": {"name": "r²SCAN", "program": "dft", "known_error": "These runs use the DFT code's usual PAW data, as the ground state did."}, "notes": ["The gradients are for atoms at rest. Vzz is the tensor's principal value of largest size. A coupling is the size of eQVzz/h, for the isotope's tabulated quadrupole moment Q (Stone, IAEA, INDC(NDS)-0833, 2021). A site's number counts its element's sites in the structure's order.", "Spin–orbit coupling is left out, which can move the gradients at and beside Ir and Sn. In our tests it moved some heavy elements' by next to nothing, and Bi's in Bi₂Se₃ by over half.", "The remaining notes are on the crystal's structure and ground state.", "r²SCAN can give a metal moments that are too large, or that the real one lacks, and can choose the wrong order."], "caution": "Some of these results are doubtful; see the notes after them.", "values": {"sites": {"La1": {"Vzz_1e21_V_per_m2": 12.9, "asymmetry": 0.01, "isotope": "139La", "quadrupole_coupling_size_MHz": 64.1, "highest_NQR_line_MHz": 13.7}, "La2": {"Vzz_1e21_V_per_m2": 1.16, "asymmetry": 0.7, "isotope": "139La", "quadrupole_coupling_size_MHz": 5.8, "highest_NQR_line_MHz": 1.18}, "Ir": {"Vzz_1e21_V_per_m2": 18.0, "asymmetry": 0.07, "Vzz_axis": "along c", "isotope": "191Ir", "quadrupole_coupling_size_MHz": 355, "highest_NQR_line_MHz": 178}, "Sn": {"Vzz_1e21_V_per_m2": 2.18, "asymmetry": 0.47}}}, "structure": {"cell": {"a": 8.669, "c": 4.398}, "sites": [["La", "3f", 0.4081, 0, 0], ["La", "3g", 0.7639, 0, 0.5], ["Ir", "1a", 0, 0, 0], ["Sn", "2d", "1/3", "2/3", 0.5]], "relaxed_in": "r²SCAN", "starting_structure": "a calculated one from the Alexandria database"}, "ground_state": {"method": "r²SCAN", "program": "dft", "energy_above_hull_meV_per_atom": 55, "magnetic_order": "antiferromagnetic", "kind_of_order_is_decided_in_this_method": false}, "notes_on_the_results": {"notes": ["By Löwdin's projections in the DFT code, Ir's d orbitals hold 8.04 electrons, and dxy + dx²−y² − (dxz + dyz)/2 − dz² is +0.05, with z along the axis of Vzz. These counts move charge from anions to cations, so they compare only between sites with like neighbours, and to about 0.03 electron. A positive imbalance makes Vzz more positive, but uneven p orbitals, which aren't counted, often outweigh it.", "The gradient at Ir is less sure than the known error says.", "At La1, La2 and Sn, a coarser mesh of k-points may change the gradient by up to a quarter, or by 0.04 × 10²¹ V/m² where it is small.", "The gradients are those of the magnetic state, whose order, uneven filling of the orbitals or slight distortion can give a site a gradient or an asymmetry that the structure's symmetry forbids. Where it makes a site's atoms differ, the largest is given. Vzz runs from +11.5 to +12.9 at La1, from +0.29 to +1.16 at La2 and from +1.86 to +2.18 at Sn. An NQR line leaves out the hyperfine field of that order, which would split it.", "The remaining notes are on the crystal's structure and ground state.", "In its magnetic order, a distortion shifts atoms by up to 0.04 Å, which is averaged out in the structure that is given."]}, "run_times": {"this_property": ["r²SCAN single point with electric field gradients (18 atoms, 330 k-points, spin-polarised): 12 min on 16 vCPUs (Intel Xeon).", "r²SCAN single point with electric field gradients on a coarser k-mesh as a check (18 atoms, 180 k-points, spin-polarised): 8.1 min on 16 vCPUs (Intel Xeon).", "r²SCAN single point, 2 runs (18 atoms, 198 k-points, spin-polarised): 6.4 to 11 min each on 16 vCPUs (AMD EPYC).", "Together these used 10 vCPU-hours."]}}